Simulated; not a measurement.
{"formula": "Sc3OsO", "space_group": "Cmcm", "property": "relaxed structure and formation energy", "method": {"name": "r²SCAN", "program": "dft", "known_error": "On compounds other than oxides and halides in our tests, it missed measured formation enthalpies by 0.06 eV per atom and volumes by 1.6% on average. Its competing phases and elements may have used any of our builds. Put on one zero, their energies agreed within 0.13 meV per atom in nine of ten, but about one magnetic run in fifty ended in another state."}, "notes": ["A learned potential took the relaxation's first steps, and DFT finished it. No distortion of lower symmetry was looked for, except any that an order of spins or orbitals brings, so the crystal may be unstable against one.", "The values with spin–orbit coupling rest on a further run, with no atom moved. All the others leave it out.", "The hull is built from a list of measured and predicted phases of these elements, in the same method. Most of those were relaxed by a learned potential and then loosely by DFT, which in a few left the potential's cell as it was.", "In our tests the cohesive energies of 22 transition metals missed by 0.4 eV per atom on average, and a compound carries its elements' errors in proportion.", "The states at the Fermi level are averaged over about 0.1 eV.", "A label such as Sc1 counts that element's sites, in the structure's order.", "The formation energy is relative to hcp Sc (ferromagnetic in r²SCAN, unlike the real metal; the moments lower that metal by about 40 meV per Sc atom), hcp Os and O₂ molecules.", "Our list of phases has no other structure of this formula, so none was compared."], "values": {"formation_energy_eV_per_atom": -1.527, "energy_above_hull_meV_per_atom": 35, "cohesive_energy_eV_per_atom": 6.14, "band_gap_eV": 0.0, "states_at_fermi_level_per_eV_per_atom": 0.69, "unenhanced_sommerfeld_coefficient_mJ_per_K2_per_mol_of_atoms": 1.62, "density_g_per_cm3": 7.07, "volume_Å3_per_atom": 16.02, "magnetic_order": "none", "formation_energy_with_spin_orbit_eV_per_atom": -1.522, "band_gap_with_spin_orbit_eV": 0.0, "states_at_fermi_level_with_spin_orbit_per_eV_per_atom": 0.69, "dimensions_of_bonding": 3, "is_polar": false, "nearest_neighbours_Å": {"Sc–O": 2.17, "Sc–Os": 2.7}, "neighbours": {"Sc1": "2 O at 2.17 Å (148° apart), 2 Os at 2.70 Å and 10 Sc (4 at 3.18, 4 at 3.19 and 2 at 3.30 Å)", "Sc2": "2 O at 2.33 Å (90° apart), 3 Os (2 at 2.76 and 1 at 2.80 Å) and 10 Sc at 3.18 to 3.30 Å", "Os": "8 Sc (2 at 2.70, 4 at 2.76 and 2 at 2.80 Å)", "O": "6 Sc (2 at 2.17 and 4 at 2.33 Å) [OSc₆ octahedron]"}, "shortest_distances_of_other_pairs_Å": {"Os–Os": 3.3}, "lowest_mixture_of_other_formulas": [{"formula": "Sc2O3", "space_group": "Ia-3", "share_of_atoms": 0.333, "formation_energy_eV_per_atom": -3.857, "structure_is_from": "the Materials Project"}, {"formula": "Sc11Os4", "space_group": "Fm-3m", "share_of_atoms": 0.333, "formation_energy_eV_per_atom": -0.391, "structure_is_from": "the Materials Project"}, {"formula": "Sc2Os", "space_group": "I4/mmm", "share_of_atoms": 0.333, "formation_energy_eV_per_atom": -0.437, "structure_is_from": "OQMD"}], "energy_above_that_mixture_meV_per_atom": 35}, "structure": {"cell": {"a": 3.301, "b": 11.632, "c": 8.346}, "sites": [["Sc", "4c", 0, 0.0517, 0.25], ["Sc", "8f", 0, 0.3644, 0.0552], ["Os", "4c", 0, 0.7352, 0.25], ["O", "4a", 0, 0, 0]], "relaxed_in": "r²SCAN", "before_relaxation": {"source": "a calculated one from the Alexandria database", "space_group": "Cmcm", "cell": {"a": 3.308, "b": 11.722, "c": 8.389}, "sites": [["Sc", "4c", 0, 0.0514, 0.25], ["Sc", "8f", 0, 0.3641, 0.0546], ["Os", "4c", 0, 0.736, 0.25], ["O", "4a", 0, 0, 0]]}}, "notes_on_the_results": {"notes": ["The relaxed crystal is itself among the listed phases, one from Alexandria.", "No lower state came from starting with parallel or opposed spins. The first, coarse run had moments, which died in the relaxation."]}, "run_times": {"relaxation_and_ground_state": ["The learned potential PET-MAD, first guess at the structure, which DFT may not use (10 atoms): 14 s on 4 vCPUs (AMD EPYC).", "r²SCAN single point, 10 runs (10 atoms): from 6 s (270 k-points, light settings) to 29 s (270 k-points, spin-polarised, light settings) on 4 vCPUs, summing to 3.4 min.", "r²SCAN single point, 3 runs (spin-polarised, light settings): from 9 s (10 atoms, 270 k-points) to 14 s (20 atoms, 120 k-points) on 16 vCPUs (AMD EPYC), summing to 36 s.", "r²SCAN relaxation (10 atoms, 288 k-points, spin-polarised, 7 steps): 59 s on 4 vCPUs (AMD EPYC 9R45).", "r²SCAN single point with band energies (10 atoms, 288 k-points, bands at 238 k-points): 25 s on 4 vCPUs (Intel Xeon Platinum 8488C).", "r²SCAN single point with density of states (10 atoms, 108 k-points, 864-point k-mesh for the density of states): 20 s on 4 vCPUs (Intel Xeon 6975P-C).", "r²SCAN+SOC single point with density of states (10 atoms, 108 k-points, 864-point k-mesh for the density of states): 4 s on one H100 GPU.", "Together these used 31 vCPU-minutes and 4 s of an H100."]}}